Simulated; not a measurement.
{"formula": "LaGaO3", "space_group": "Pnma", "property": "a calculation that gave no result", "of": "relaxed structure and ground state", "method": {"name": "SCAN", "program": "VASP 6.6.1", "in_general": "The crystal is relaxed with density functional theory in VASP, a plane-wave PAW code, using SCAN, a meta-GGA functional, with spin. DFT starts from a learned potential's guess (PET-MAD or PET-OMat) where that lies near the starting structure, and from the starting structure too where the guess goes far. A few collinear magnetic orders are tried wherever a moment survives, and the relaxation keeps the starting symmetry unless such an order lowers it. All this is at 0 K, for perfectly ordered crystals, without zero-point energy, spin–orbit coupling, a Hubbard U or long-range dispersion forces. VASP gives the energies, forces and stresses, and our own optimiser moves the atoms and the cell, with the stress corrected for the finite cutoff."}, "notes": ["Its times may leave out other runs that it had begun."], "structure": {"relaxed_in": null, "starting_structure": "a measured one from the Crystallography Open Database", "before_relaxation": {"space_group": "Pnma", "cell": {"a": 5.49, "b": 7.771, "c": 5.523}, "sites": [["La", "4c", 0.0175, 0.25, 0.4964], ["Ga", "4a", 0, 0, 0], ["O", "4c", 0.005, 0.25, 0.9335], ["O", "8d", 0.219, 0.5371, 0.72]]}}, "notes_on_the_results": {"notes": ["The electrons did not reach self-consistency."]}, "run_times": {"this_calculation": ["VASP, SCAN single point (20 atoms, 24 k-points, spin-polarised, light settings): 2.8 h on 4 vCPUs (AMD EPYC).", "The learned potential PET-OMat, finite-difference Hessian to precondition DFT's relaxation (20 atoms): 13 s on 4 vCPUs (Intel Xeon).", "VASP, SCAN relaxation, with its SCF unconverged, 2 runs (20 atoms, 24 k-points): 51 to 82 min each on 16 vCPUs.", "VASP, check of an input that wasn't run, unfinished: 2 s on 16 vCPUs (AMD EPYC).", "Together these used 47 vCPU-hours."]}}